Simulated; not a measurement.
{"formula": "Rb2PtTe2", "space_group": "Immm", "property": "Seebeck coefficient against doping and temperature", "of": {"carriers": "electrons"}, "method": {"name": "Boltzmann equation at a constant relaxation time, on r²SCAN's bands with spin–orbit coupling and without rVV10", "program": "The DFT code and BoltzTraP2 26.3.1", "known_error": "In our only tests with gaps over 1 eV in r²SCAN, on three oxides and TiCoSb, whose gaps reach 2.2 eV, it fell short of all 14 measured coefficients, typically by a third."}, "notes": ["BoltzTraP2 interpolated the bands from 553 k-points that symmetry leaves distinct, and misses further points near the edges by about 1 meV.", "Each mass is that of one parabolic band with as many electrons and the same conductivity or Seebeck coefficient. Those are of the electrons alone, and count the undoped crystal's own among them.", "While one sign of carrier conducts, the coefficient depends on how the relaxation time changes with energy, and not on its length. The second set of values has scattering in proportion to the density of states, which in doped crystals missed measurements by more, nearly always falling short, and sometimes had the wrong sign.", "The highest power factor is sought among the dopings of 10¹⁷ to 10²¹ per cm³ that give the coefficient the carriers' own sign, and leave the Fermi level within 0.5 eV of the gap.", "Doping only moves the Fermi level in the static crystal's bands, which is crude at 10²¹ per cm³. Phonon drag and polarons are left out, and whether the crystal can be so doped or so heated isn't calculated.", "The remaining notes are on the crystal's structure and ground state.", "Without spin–orbit coupling, a narrow gap in r²SCAN+rVV10 of a compound of Sb, Te, Hg or Tl can be too wide as well as too narrow."], "caution": "Some of these results are doubtful; see the notes after them.", "structure": {"cell": {"a": 3.998, "b": 8.076, "c": 10.631}, "sites": [["Rb", "4i", 0, 0, 0.2976], ["Pt", "2b", 0, 0.5, 0.5], ["Te", "4g", 0, 0.216, 0]], "relaxed_in": "r²SCAN+rVV10", "starting_structure": "a calculated one from the Materials Project"}, "values": {"net_doping_per_cm3": [1e+18, 1e+19, 1e+20, 1e+21], "seebeck_coefficient_microvolt_per_K": {"300 K": [-583, -386, -194, -41], "600 K": [-654, -456, -259, -78], "900 K": [-597, -493, -297, -108]}, "seebeck_coefficient_with_scattering_by_density_of_states_microvolt_per_K": {"300 K": [-540, -345, -168, -34], "600 K": [-632, -434, -241, -65], "900 K": [-638, -474, -278, -89]}, "seebeck_coefficient_by_axis_microvolt_per_K": {"a": {"300 K": [-585, -387, -195, -41], "600 K": [-656, -457, -260, -79], "900 K": [-578, -494, -298, -109]}, "b": {"300 K": [-584, -387, -195, -41], "600 K": [-655, -457, -260, -78], "900 K": [-629, -493, -296, -106]}, "c": {"300 K": [-510, -312, -117, -2], "600 K": [-572, -374, -177, -26], "900 K": [-435, -414, -220, -67]}}, "conductivity_over_relaxation_time_1e18_per_ohm_m_s": {"300 K": [0.055, 0.55, 5.5, 49], "600 K": [0.053, 0.53, 5.2, 48], "900 K": [0.064, 0.5, 5.0, 46]}, "conductivity_over_relaxation_time_by_axis_1e18_per_ohm_m_s": {"a": {"300 K": [0.097, 0.97, 9.6, 88], "600 K": [0.093, 0.93, 9.2, 85], "900 K": [0.12, 0.9, 8.9, 83]}, "b": {"300 K": [0.066, 0.66, 6.5, 60], "600 K": [0.063, 0.63, 6.3, 58], "900 K": [0.076, 0.61, 6.0, 55]}, "c": {"300 K": [0.0033, 0.032, 0.24, 0.45], "600 K": [0.0016, 0.016, 0.14, 0.46], "900 K": [0.0015, 0.011, 0.096, 0.45]}}, "undoped_seebeck_coefficient_microvolt_per_K": {"600 K": -543, "900 K": -388}, "undoped_seebeck_coefficient_with_scattering_by_density_of_states_microvolt_per_K": {"600 K": -913, "900 K": -632}, "undoped_seebeck_coefficient_by_axis_microvolt_per_K": {"a": {"600 K": -455, "900 K": -317}, "b": {"600 K": -700, "900 K": -519}, "c": {"600 K": -262, "900 K": -60}}, "undoped_conductivity_over_relaxation_time_1e18_per_ohm_m_s": {"600 K": 0.00053, "900 K": 0.033}, "undoped_conductivity_over_relaxation_time_by_axis_1e18_per_ohm_m_s": {"a": {"600 K": 0.00099, "900 K": 0.062}, "b": {"600 K": 0.00059, "900 K": 0.036}, "c": {"600 K": 1.9e-05, "900 K": 0.00092}}, "undoped_carriers_of_each_sign_per_cm3": {"600 K": 7800000000000000.0, "900 K": 5.1e+17}, "fermi_level_above_the_conduction_band_bottom_eV": {"300 K": [-0.11, -0.05, 0.02, 0.19], "600 K": [-0.27, -0.15, -0.03, 0.19], "900 K": [-0.44, -0.27, -0.09, 0.17]}, "conductivity_mass_in_electron_masses": {"300 K": [0.51, 0.51, 0.52, 0.57], "600 K": [0.54, 0.54, 0.54, 0.59], "900 K": [0.56, 0.56, 0.56, 0.61]}, "seebeck_mass_in_electron_masses": {"300 K": [2.0, 2.0, 2.0, 1.4], "600 K": [1.7, 1.7, 1.7, 1.4], "900 K": [1.6, 1.6, 1.5, 1.3]}, "highest_power_factor_over_relaxation_time_1e10_W_per_m_K2_s": {"300 K": 21, "600 K": 43, "900 K": 63}, "doping_at_that_power_factor_per_cm3": {"300 K": 2e+20, "600 K": 3e+20, "900 K": 4e+20}, "seebeck_coefficient_at_that_power_factor_microvolt_per_K": {"300 K": -158, "600 K": -167, "900 K": -171}, "gap_of_these_bands_eV": 1.14}, "ground_state": {"method": "r²SCAN+rVV10", "program": "dft", "energy_above_hull_meV_per_atom": 0, "magnetic_order": "none"}, "notes_on_the_results": {"notes": ["The undoped crystal's own electrons and holes change the coefficient by 10 μV/K or more up to 10¹⁸ per cm³ at 900 K, and the second set's often at heavier doping and lower temperature too. Those values hang on the gap, and on giving electrons and holes the same relaxation time. r²SCAN usually makes a gap too narrow. HSE06 gives these bands a gap of 1.57 eV.", "The bands have a gap of 1.14 eV, against a gap of 1.18 eV without spin–orbit coupling.", "Within 0.3 eV of their bottom, the conduction bands have minima at a point near k = (0.26, 0.51, 0.01) (4 valleys). Here k is in the reciprocal axes of the conventional cell. Valleys with a barrier of under 15 meV between them count as one.", "The undoped values hang on the gap, and the coefficient above all on the assumption that electrons and holes have the same relaxation time. At 600 K they hold only for a perfect crystal, since a real one's defects can outnumber so few carriers. At 600 K the coefficient can be tens of μV/K off, since the sums count no state over 18 kT from the Fermi level. At 300 K the gap is too wide for the sums to give them.", "The values without an axis are for grains of all orientations side by side. It can conduct under 5% as well along c as it does at best, so the coefficient there is of little use, and a few carriers of the other sign can set it."]}, "run_times": {"this_property": ["r²SCAN single point, 2 runs (5 atoms): 5 s (288 k-points) and 9 s (72 k-points) on 4 vCPUs.", "r²SCAN single point with band energies, 3 runs (5 atoms, 72 k-points): from 6 s (bands at 77 k-points) to 13 s (bands at 45 k-points) on 4 vCPUs, summing to 25 s.", "r²SCAN+SOC single point with band energies, 3 runs (5 atoms, 72 k-points): from 10 s (bands at 54 k-points) to 41 s (bands at 258 k-points) on 16 vCPUs (Intel Xeon), summing to 87 s.", "BoltzTraP2, band interpolation and Boltzmann transport (5 atoms, 4 bands, 553 irreducible k-points): 5 s on 4 vCPUs (AMD EPYC).", "BoltzTraP2, band interpolation and search for valleys (5 atoms, 4 bands, 553 irreducible k-points): 4 s on 4 vCPUs (AMD EPYC).", "Together these used 26 vCPU-minutes."]}}